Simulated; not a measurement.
{"formula": "LiF", "space_group": "Fm-3m", "property": "sound speeds, the Debye temperature, and rough estimates of the thermal conductivity", "method": {"name": "Christoffel's equation for sound, starting from the crystal as relaxed in optB86b-vdW", "program": "VASP 6.6.1", "run_in": "optB86b-vdW", "by_quantity": ["Debye temperature, longitudinal speed of sound, transverse speed of sound: optB86b-vdW, from the elastic constants"], "in_general": "The elastic constants, from strained cells in the ground state's own method, give the speeds and the Debye temperature. Cahill's model gives the conductivity of a glass, and Slack's formula a rough one for the crystal, with no scattering calculated and the anharmonicity guessed from Poisson's ratio. In our test on 51 measured crystals, with r²SCAN's elastic constants, Slack's was typically off by a factor of 2.6, either way. The ground state's own program gives the stresses. Our own scripts fit the elastic constants to them, and apply the published formulas."}, "structure": {"cell": {"a": 4.03}, "sites": [["Li", "4a", 0, 0, 0], ["F", "4b", 0.5, 0.5, 0.5]], "relaxed_in": "optB86b-vdW", "starting_structure": "a measured one from the Crystallography Open Database"}, "values": {"longitudinal_sound_speed_of_a_polycrystal_in_km/s": 7.33, "shear_sound_speed_of_a_polycrystal_in_km/s": 4.5, "Debye_mean_of_the_sound_speeds_in_km/s": 4.94, "highest_sound_speed_in_any_direction_in_km/s": 7.65, "lowest_sound_speed_in_any_direction_in_km/s": 3.98, "acoustic_impedance_of_a_polycrystal_in_MRayl": 19.3, "Debye_temperature_from_the_elastic_constants_in_K": 731, "least_lattice_thermal_conductivity_at_300_K_by_Cahill's_model_in_W/(m_K)": 1.65, "lattice_thermal_conductivity_at_300_K_by_Slack's_formula_in_W/(m_K)": 43.1}, "notes_on_the_results": {"notes": ["Sound, from the elastic constants by VASP's optB86b-vdW: in a polycrystal 7.33 km/s lengthwise and 4.50 in shear, from a bulk modulus of 70.5 GPa, a shear modulus of 53.2 GPa and a density of 2.63 g/cm³. Its acoustic impedance is 19.3 MRayl.", "The three waves' speeds in km/s are 6.92, 4.88 and 4.88 along a. Over all directions they range from 3.98 to 7.65.", "Debye temperature: 731 K, from a mean speed of 4.94 km/s, which is over the single crystal's directions and weights the slowest waves most.", "Cahill's model gives 1.65 W/(m K) at 300 K for the conductivity that its lattice would have as a glass, which is roughly the least that it could have.", "Slack's formula gives 43 W/(m K) at 300 K, for 2 atoms in the primitive cell and a Grüneisen parameter of 1.28, which is only guessed from Poisson's ratio, 0.20. No scattering of phonons was calculated."]}, "run_times": {"this_calculation": ["The learned potential PET-OMat, finite-difference Hessian to precondition DFT's relaxation, 2 runs (2 atoms): 1 s each on 4 vCPUs (Intel Xeon).", "VASP, optB86b-vdW relaxation in a fixed cell for the elastic constants, 2 runs (2 atoms, 10×10×10 k-mesh, 1 step): 11 to 32 s each on 16 vCPUs.", "Together these used 12 vCPU-minutes."]}}